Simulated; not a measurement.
{"formula": "Ba2Fe2As4O11", "space_group": "I4/mcm", "property": "refractive index and optical absorption", "method": {"name": "r²SCAN+U by independent particles, moved to HSE06's gap, without excitons, local fields, phonons or spin–orbit coupling", "program": "dft", "known_error": "We have no test on magnets, and in our tests on 54 other crystals with direct gaps over 1.2 eV, it missed the refractive index measured below the gap by 3% on average."}, "notes": ["In a magnet one shift for all transitions is crude, and those within an ion's own shell, which colour many such crystals, are missing.", "The onsets share the error of HSE06's gap. In our tests on 44 magnetic insulators of 3d metals, HSE06 missed the measured gap, mostly an edge of absorption, by 0.7 eV on average, and was usually too wide.", "The remaining notes are on the crystal's structure and ground state.", "In our tests on oxides, the gap in r²SCAN with a U missed measured ones by 0.5 eV on average, and was about as often too wide as too narrow.", "r²SCAN+U can choose the wrong magnetic order, or give one to a crystal that really has none."], "values": {"refractive_index_at_long_wavelengths": 1.94, "electronic_permittivity": 3.76, "refractive_index_at_589_nm": 2.0, "refractive_index_at_589_nm_by_polarisation": {"across c": 2.0, "along c": 1.99}, "birefringence_at_long_wavelengths": 0.014, "birefringence_at_589_nm": 0.016, "abbe_number": 22, "onset_of_direct_absorption_at_1_per_μm_eV": 3.84, "onset_above_band_gap_eV": 0.08, "onset_of_direct_absorption_at_10_per_μm_eV": 4.54, "direct_absorption_at_589_nm_per_μm": 0, "efficiency_of_an_ideal_solar_cell_0.5_μm_thick_by_direct_absorption_percent": 0.2}, "structure": {"cell": {"a": 8.694, "c": 16.225}, "sites": [["Ba", "8h", 0.1726, 0.6726, 0], ["Fe", "8f", 0, 0, 0.1396], ["As", "16l", 0.1363, 0.6363, 0.3353], ["O", "4a", 0, 0, 0.25], ["O", "8g", 0, 0.5, 0.1168], ["O", "32m", 0.0763, 0.2089, 0.103]], "relaxed_in": "r²SCAN+U (U = 2.5 eV on Fe)", "starting_structure": "a calculated one from the Open Quantum Materials Database"}, "ground_state": {"method": "r²SCAN+U", "program": "dft", "energy_above_hull_meV_per_atom": 0, "magnetic_order": "antiferromagnetic"}, "notes_on_the_results": {"notes": ["Every transition is moved up by 0.83 eV, which makes the least direct gap 3.76 eV, as in HSE06. That is also its band gap.", "The transition across r²SCAN+U's least direct gap is forbidden or nearly so: its Kane energy 2|p|²/m is under 0.01 eV. The first transition at that point whose mean Kane energy is 1 eV or more lies 1.02 eV higher.", "Some polarisation reaches 1 per μm at 3.84 eV, and at 4.09 eV all of them do, a spread of 0.25 eV. By axis, it is first reached at 3.84 eV across c and 4.09 eV along c.", "Up to 11 eV, the mean ε₂, smoothed by 0.1 eV, has peaks of 3.7 at 5.2 eV, 4.3 at 6.2 eV and 3.1 at 8.9 eV."]}, "run_times": {"this_property": ["HSE06 single point (76 atoms, 4 k-points, spin-polarised): 26 s on 32 vCPUs (AMD EPYC).", "r²SCAN+U single point with independent-particle optics (76 atoms, 36 k-points, 18-point k-mesh for the optics, 685 bands, k·p interpolation between the k-points, spin-polarised): 3.5 min on 16 vCPUs (AMD EPYC).", "r²SCAN+U single point with independent-particle optics (76 atoms, 36 k-points, 1 k-point for the optics, 204 empty bands, spin-polarised): 2.4 min on 16 vCPUs (AMD EPYC).", "Together these used 1.8 vCPU-hours."]}}